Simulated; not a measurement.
{"formula": "TlTe2O6", "space_group": "Fd-3m", "property": "electric field gradients and quadrupole couplings", "method": {"name": "r²SCAN", "program": "dft", "known_error": "These runs use's own PAW data, which differ from the ground state's."}, "notes": ["The gradients are for atoms at rest. Vzz is the tensor's principal value of largest size. A coupling is the size of eQVzz/h, for the isotope's tabulated quadrupole moment Q (Stone, IAEA, INDC(NDS)-0833, 2021).", "Spin–orbit coupling is left out, which can move the gradients at and beside Tl and Te. In our tests it moved some heavy elements' by next to nothing, and Bi's in Bi₂Se₃ by over half."], "caution": "Some of these results are doubtful; see the notes after them.", "values": {"sites": {"Tl": {"Vzz_1e21_V_per_m2": 0.0}, "Te": {"Vzz_1e21_V_per_m2": -6.25, "asymmetry": 0.0}, "O": {"Vzz_1e21_V_per_m2": 15.2, "asymmetry": 0.38, "Vzz_axis": "along ⟨110⟩", "isotope": "17O", "quadrupole_coupling_size_MHz": 9.41, "highest_NQR_line_MHz": 2.75}}}, "structure": {"origin_choice": 2, "cell": {"a": 10.394}, "sites": [["Tl", "8a", 0.125, 0.125, 0.125], ["Te", "16d", 0.5, 0.5, 0.5], ["O", "48f", 0.4317, 0.125, 0.125]], "relaxed_in": "r²SCAN", "starting_structure": "a calculated one from the Alexandria database"}, "ground_state": {"method": "r²SCAN", "program": "dft", "energy_above_hull_meV_per_atom": 24, "magnetic_order": "none"}, "notes_on_the_results": {"notes": ["By Löwdin's projections in the DFT code, O's p orbital along the axis of Vzz holds 1.42 electrons, and the two across it 1.82 each on average. These counts move charge from anions to cations, so they compare only between sites with like neighbours, and to about 0.03 electron. In our tests such counts followed large changes of a gradient, but not always those of about 10%.", "At Te, a coarser mesh of k-points may change the gradient by up to a quarter, or by 0.04 × 10²¹ V/m² where it is small.", "The remaining notes are on the crystal's structure and ground state.", "The crystal lies 24 meV per atom above another structure of this formula, one built by analogy with a form of KTe₂O₆, in space group C2/m.", "The ground state's bands, in r²SCAN, touch or overlap only slightly, and that functional can close a real gap."]}, "run_times": {"this_property": ["r²SCAN single point with electric field gradients (18 atoms, 9×9×9 k-mesh): 25 s on 4 vCPUs (Intel Xeon).", "r²SCAN single point with electric field gradients on a coarser k-mesh as a check (18 atoms, 7×7×7 k-mesh): 14 s on 4 vCPUs (Intel Xeon).", "r²SCAN single point (18 atoms, 5×5×5 k-mesh): 9 s on 4 vCPUs (Intel Xeon).", "Together these used 3.2 vCPU-minutes."]}}